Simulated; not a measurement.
{"formula": "CrH", "space_group": "P6_3/mmc", "property": "the elastic constants, and the bulk, shear and Young's moduli, in a hybrid", "method": {"name": "small strains in a hybrid, starting from the crystal as relaxed in r²SCANh", "program": "dft", "run_in": "r²SCANh", "in_general": "The crystal is strained slightly along each independent direction, in the hybrid that relaxed it and its own magnetic order. Each cell's atoms are relaxed on a coarse k-mesh, and r²SCAN's change of stress on a fine one corrects for that, except in a magnetic or correlated insulator, or where a strain nearly closes r²SCAN's gap. The moduli are Hill's means at 0 K. The DFT code relaxes the crystal and each strained cell's atoms, and gives the stresses. Our own scripts combine them and fit the constants.", "caveats": ["Those differ slightly, which adds to the error of any difference between the runs, and can by itself fail a check."]}, "caution": "Some of these results are doubtful; see the notes after them.", "values": {"bulk_modulus_in_GPa": 101, "shear_modulus_in_GPa": 79, "Young's_modulus_in_GPa": 188}, "structure": {"cell": {"a": 2.906, "c": 4.674}, "sites": [["Cr", "2c", "1/3", "2/3", 0.25], ["H", "2a", 0, 0, 0]], "relaxed_in": "r²SCANh", "starting_structure": "a calculated one from the Alexandria database"}, "notes_on_the_results": {"notes": ["The DFT code strained the relaxed crystal in r²SCANh. Its largest moment is 2.95 μB. Its stresses are corrected for a coarse k-mesh by runs of r²SCAN. r²SCAN has next to no gap there, so a second coarse mesh checks that correction. With unscreened exchange a metal's shear constants may be further off.", "Elastic constants in GPa (atoms relaxed under strains of about 2%, x along a and y in the plane of a and b, averaged over magnetic domains): C₁₁ = 221, C₁₂ = 52.5, C₁₃ = 49.1, C₃₃ = 175, C₄₄ = 78.0.", "A polycrystal, by Hill's mean: bulk modulus 101 GPa, shear modulus 78.8 GPa, Young's modulus 188 GPa, Poisson's ratio 0.19.", "With 300 k-points on the coarse mesh in place of 250, the bulk and shear moduli are 103 and 75.1 GPa, and single strains' stiffnesses move by up to 2%.", "Held at r²SCANh's lattice and not its own, and with its atoms relaxed, r²SCAN gives a bulk modulus of 64.0 GPa and a shear modulus of 74.6 GPa."], "on_the_method": {"caveats": ["The DFT code strained the relaxed crystal in r²SCANh. Its largest moment is 2.95 μB. Its stresses are corrected for a coarse k-mesh by runs of r²SCAN.", "r²SCAN has next to no gap there, so a second coarse mesh checks that correction. With unscreened exchange a metal's shear constants may be further off.", "With 300 k-points on the coarse mesh in place of 250, the bulk and shear moduli are 103 and 75.1 GPa, and single strains' stiffnesses move by up to 2%."]}}, "run_times": {"this_calculation": ["r²SCAN relaxation in a fixed cell for the elastic constants, 7 runs (8 atoms, 4,485 k-points, spin-polarised): from 65 s to 5.9 min (both of those: 3 steps) on 16 vCPUs, summing to 28 min.", "r²SCANh relaxation in a fixed cell for the elastic constants, 7 runs (8 atoms, 250 k-points, spin-polarised, 4 steps): 4.2 to 31 min each on 16 vCPUs, summing to 77 min.", "r²SCAN single point for the elastic constants, 13 runs (8 atoms, spin-polarised): from 5 s (250 k-points) to 19 s (300 k-points) on 4 vCPUs, summing to 2.5 min.", "r²SCAN single point for the elastic constants, 7 runs (8 atoms, 4,485 k-points, spin-polarised): 46 s to 3.3 min each on 16 vCPUs, summing to 10 min.", "r²SCANh single point for the elastic constants, 6 runs (8 atoms, 300 k-points, spin-polarised): 81 s to 2.6 min each on 16 vCPUs, summing to 13 min.", "Together these used 34 vCPU-hours."]}}